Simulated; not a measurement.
{"formula": "NaPaTe2", "space_group": "R-3m", "property": "band gap", "method": {"name": "HSE06, without phonons or spin–orbit coupling", "program": "dft", "known_error": "In our tests HSE06 left no gap in two magnets that are measured to have one of about 1 eV or more."}, "notes": ["The calculation keeps the crystal's symmetry, so it could miss a gap that needs orbitals or charges to order, or atoms to pair.", "The remaining notes are on the crystal's structure and ground state.", "Few compounds of Pa have been made, so a missing competing phase is likelier than usual.", "A partly filled 5f shell has several states in r²SCAN, and a calculation can end in one that is up to 0.1 eV per atom above the lowest, with another gap and another ranking of the magnetic orders. In our tests, r²SCAN's volumes for metals with moments on uranium, plutonium or americium ran from 6% too small to 15% too large.", "The ground state's moments on protactinium are the spins alone, without the orbital moments that spin–orbit coupling brings. The real moments on protactinium, and their order, may be quite different, and in many such metals they vanish.", "DFT can miss strong correlation in the 5f bands of protactinium, so the real states at the Fermi level may be quite different.", "r²SCAN+rVV10 can give a metal moments that are too large, or that the real one lacks, and can choose the wrong order."], "caution": "The crystal's structure or ground state is in some doubt; see the notes after the results.", "values": {"band_gap_eV": 0.0}, "structure": {"cell": {"a": 4.328, "c": 23.161}, "sites": [["Na", "3a", 0, 0, 0], ["Pa", "3b", 0, 0, 0.5], ["Te", "6c", 0, 0, 0.2484]], "relaxed_in": "r²SCAN+rVV10", "starting_structure": "a calculated one from the Alexandria database"}, "ground_state": {"method": "r²SCAN+rVV10", "program": "dft", "energy_above_hull_meV_per_atom": 17, "band_gap_eV": 0.0, "band_gap_with_spin_orbit_eV": 0.0, "magnetic_order": "antiferromagnetic"}, "notes_on_the_results": {"notes": ["The remaining notes are on the crystal's structure and ground state.", "A distortion to a lower symmetry strains the crystal by up to 2.2%, which is averaged out in the structure that is given.", "Spin–orbit coupling takes the ground state's density of states at the Fermi level from 0.39 to 0.48 per eV per atom."]}, "run_times": {"this_property": ["HSE06 single point with band energies, 2 runs (8 atoms, 72 k-points, bands at 7 k-points, spin-polarised): 16 to 20 min each on 16 vCPUs.", "PBEsol+U single point, 3 runs (8 atoms, 12 k-points, spin-polarised): 11 to 90 s each on 4 vCPUs (Intel Xeon), summing to 2.0 min.", "PBEsol+U search for the lowest filling of the orbitals (8 atoms, 12 k-points, spin-polarised, light settings): 94 s on 4 vCPUs (Intel Xeon).", "Together these used 10 vCPU-hours."]}}